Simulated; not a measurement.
{"step": "CH2CH2OH* → CHCH2OH* + H*", "face": "Ir(111)", "about": "Part of a network of reactions for the thermal atomic layer deposition of Ir on itself. The slab was cut from the crystal at rev-vdW-DF2's lattice (a = 3.859 Å), and is 11.1 Å thick, with its lowest 67% of atoms held. In rev-vdW-DF2's tests of this slab with Cl, CO and an adatom, a finer k-mesh than the energies' moved an energy of adsorption by up to 0.02 eV (1.0%), a wider cell (where the site was the same) by 0.05 eV (2.3%), and more held layers by 0.06 eV (2.9%), where the percentages are of those energies' mean size.", "method": "Plane-wave PAW DFT in our DFT code. rev-vdW-DF2 made the structures and vibrations, from starts that learned potentials proposed, and r²SCAN+rVV10, optB88-vdW and RPBE are single points on those structures. optB88-vdW is close kin to rev-vdW-DF2, so their agreement shows little, and RPBE has no dispersion, so it binds large fragments too weakly. A star marks what is adsorbed. Each fragment is alone in its cell on a clean face, where a film that grows is crowded and rough. Energies are electronic, with no zero-point energy unless they say so. The slab is Ir96, with its lowest 64 atoms held, in a cell of 1.03 nm² by 27.5 Å, with a dipole correction. Its k-mesh is 2×2 shifted for structures and 3×3 shifted for energies, which are extrapolated from a Gaussian smearing of 0.2 eV. Each energy had a search for lower electronic states. rev-vdW-DF2's also tested for a magnet, and the other methods have spin only where it found one. Wavenumbers are with the slab held still, so by the reduced mass the stretch of a bond to one of its atoms is too low, by up to about half where that atom is much the lighter. Reactants and products are each at their lowest found, and apart, from runs that aren't among those timed here. Atoms count as bonded within 1.22 times the sum of their covalent radii plus 0.1 Å, and hollows of different stacking aren't told apart.", "search": "The learned potential PET-MAD began 18 scans and 40 guesses with the bonds half made, and refined the lowest, which it also tried at 24 other places. Another learned potential climbed from 32 copies of the lowest tops. DFT tried 2 of the lowest paths, and a lower one may exist. Moves between sites and conformers are taken to be faster than the step. One calculator jumped between all these structures, which is the likely cause of any warning on its trajectory's energy.", "known_errors": ["Against 15 barriers of small molecules on Ru, Rh, Ir and NiAl, derived from measurements (three are those of functionals that match molecular beams, one of them RPBE), the mean absolute error was 0.41 eV (46% of the mean size) in rev-vdW-DF2, 0.50 (55%) in r²SCAN+rVV10, 0.35 (39%) in optB88-vdW and 0.16 (18%) in RPBE. On average rev-vdW-DF2 put the 7 from the gas 0.56 eV (77%) too low, the 5 splittings on the surface 0.29 eV (31%) too low and the 3 recombinations 0.28 eV (22%) too high. In rev-vdW-DF2, 29 differences between them of over 0.2 eV (0.87 on average) were 58% off, and 86% had the right sign. So rev-vdW-DF2 missed our pass mark (0.2 eV and 25%, with differences under 50% off and 85% right in sign). RPBE met it. Trends between faces are barely tested. No measured case had a halogen, a precursor or a large ligand, or was on Mo or a silicide.", "A random 162 steps were searched again on PET-MAD alone, about three times as hard and from another seed. In rev-vdW-DF2 its top was over 0.1 eV lower (about 14% of a typical barrier) in 24, and that much higher in 11. Only 10 of the lower ones were converged saddles that lead to the products, and those were at most 0.5 eV lower.", "As a test of the program alone, VASP made r²SCAN+rVV10 single points on the same structures for 1099 steps of smaller fragments without spin. Its barriers differed from our DFT code's by a mean 0.004 eV (0.6% of their mean size), and by at most 0.03."], "outcome": "The top is a saddle that was converged on DFT's forces, with a negative curvature along its mode. DFT relaxations from its two sides gave the structures before and after it. Those could stop at 0.05 eV/Å, so either may be a shelf and no true minimum.", "top_above_the_reactants_eV": {"rev-vdW-DF2": 0.45, "r²SCAN+rVV10": 0.4, "optB88-vdW": 0.56, "RPBE": 0.54, "range": "0.16 eV, 33% of their mean size (0.16 eV without RPBE)"}, "reaction_energy_eV": {"rev-vdW-DF2": -0.12, "r²SCAN+rVV10": -0.18, "optB88-vdW": -0.04, "RPBE": -0.03, "range": "0.15 eV, of values near zero (0.14 eV without RPBE)", "signs": "too near zero to tell"}, "rates": {"about": "By transition-state theory, at kT/h over the highest in free energy of the top and the two sides, with no tunnelling, diffusion or count of equivalent paths. Where two fragments meet, a constant is per site, and is to be multiplied by both coverages. The adsorbate's atoms vibrate harmonically on a rigid slab, with imaginary modes and those under 50 cm⁻¹ raised to that, which understates the entropy of what is loosely bound.", "°C": [200, 300, 400], "forward": {"rev-vdW-DF2_zero_point_change_to_the_top_eV": -0.14, "rev-vdW-DF2_prefactor_over_the_top_at_300_°C_per_s": "5.3e+12", "log10_rate_constant_per_s": {"rev-vdW-DF2": [9.4, 10.0, 10.5], "r²SCAN+rVV10": [9.9, 10.5, 10.8], "optB88-vdW": [8.2, 9.0, 9.6], "RPBE": [8.3, 9.2, 9.7], "range": [1.7, 1.5, 1.2], "range_without_RPBE": [1.7, 1.5, 1.2]}}, "backward": {"rev-vdW-DF2_zero_point_change_to_the_top_eV": 0.0, "rev-vdW-DF2_prefactor_over_the_top_at_300_°C_per_s": "5.0e+12", "log10_rate_constant_per_s": {"rev-vdW-DF2": [6.6, 7.7, 8.5], "r²SCAN+rVV10": [6.6, 7.6, 8.4], "optB88-vdW": [6.3, 7.5, 8.3], "RPBE": [6.6, 7.7, 8.5], "range": [0.3, 0.2, 0.2], "range_without_RPBE": [0.3, 0.2, 0.2]}}}, "in_rev-vdW-DF2": {"apart": {"CH2CH2OH*": "C to 1 Ir; O to 1 Ir", "CHCH2OH*": "C to 2 Ir; O to 1 Ir", "H*": "H to 1 Ir"}, "along_the_path": {"before": {"eV_against_the_top_on_the_structures_mesh": -0.47, "parting_C1–H2_Å": 1.1, "bonded": "C to 1 Ir; O to 1 Ir"}, "top": {"eV_against_the_top_on_the_structures_mesh": 0.0, "parting_C1–H2_Å": 1.47, "bonded": "C to 2 Ir; H to 1 Ir; O to 1 Ir"}, "after": {"eV_against_the_top_on_the_structures_mesh": -0.47, "parting_C1–H2_Å": 2.8, "bonded": "C to 2 Ir; H to 2 Ir; O to 1 Ir"}}, "at_the_top": {"bonds_to_the_slab_Å": {"C1–Ir(s)": [2.1, 2.22], "H2–Ir(s)": [1.66], "O7–Ir(s)": [2.23]}, "own_bonds_Å": {"C1–H3": 1.1, "C1–C4": 1.52, "C4–H5": 1.1, "C4–H6": 1.1, "C4–O7": 1.45, "O7–H8": 0.98}, "bader_charge_e": -0.08, "bader_charges_e": {"C1": -0.22, "H2": 0.0, "H3": 0.05, "C4": 0.45, "H5": 0.03, "H6": 0.06, "O7": -1.02, "H8": 0.56}, "work_function_eV": {"clean": 5.75, "with_it": 4.7}, "d_band_centre_of_the_bonded_atoms_when_clean_eV": -2.13, "largest_move_of_a_slab_atom_Å": 0.15, "wavenumbers_cm-1": "663i 120 148 181 267 319 449 565 580 633 885 918 996 1016 1144 1192 1298 1321 1419 1946 2924 2935 2995 3463", "structure_Å": "C1 0.00 0.00 1.80; H2 -0.89 -1.16 1.80; H3 -0.75 0.60 2.34; C4 1.03 -0.48 2.80; H5 0.57 -0.95 3.68; H6 1.63 0.38 3.13; O7 1.99 -1.42 2.24; H8 1.61 -2.33 2.30; Ir(s) -0.70 -1.32 0.15; Ir(s) 0.66 1.04 0.10; Ir(s) 2.10 -1.34 0.01"}}, "run_times": ["a search for a fragment's poses with the learned potential PET-MAD (104 atoms): 1,037 s on 16 vCPUs (AMD EPYC).", "a search for a step's saddles with the learned potential PET-MAD (104 atoms): 794 s on 16 vCPUs (AMD EPYC).", "rev-vdW-DF2 search for a saddle and its ends in our DFT code, with the learned potential PET-MAD choosing the steps (104 atoms): 1,609 s on 16 vCPUs (AMD EPYC).", "rev-vdW-DF2 relaxation of a slab in our DFT code (96 atoms): 58 s on 16 vCPUs (AMD EPYC).", "rev-vdW-DF2 single point on a slab in our DFT code, with a search for lower electronic states, 3 runs (96 to 104 atoms): 30 to 653 s each on 16 vCPUs (AMD EPYC).", "r²SCAN+rVV10 single point on a slab in our DFT code, with a search for lower electronic states, 2 runs (96 to 104 atoms): 206 to 449 s each on 16 vCPUs (AMD EPYC).", "optB88-vdW single point on a slab in our DFT code, with a search for lower electronic states, 2 runs (96 to 104 atoms): 52 to 112 s each on 16 vCPUs (AMD EPYC).", "RPBE single point on a slab in our DFT code, with a search for lower electronic states, 2 runs (96 to 104 atoms): 39 to 75 s each on 16 vCPUs (AMD EPYC).", "searches for saddles and their ends with a learned potential, and not DFT (104 atoms): 14 s on one shared H100.", "rev-vdW-DF2 force constants of an adsorbate by finite differences in our DFT code, 2 runs (104 atoms): 843 to 894 s each on 16 vCPUs (AMD EPYC)."]}